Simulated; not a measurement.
{"material": "amorphous Fe₅₇B₃₅Zr₈", "nominal_atomic_percent": {"B": 35.0, "Fe": 57.0, "Zr": 8.0}, "how_its_cells_were_made": "The learned potential PET-OMat-S 1.0 cooled 4 melts of about 100 atoms (starting temperature 2500 to 2900 K) at 68 to 80 K/ps, with its pressure corrected to DFT's, to 45% of their starting temperature, and then to 300 K in a few ps. VASP, in r²SCAN at one k-point, with collinear spin from a ferromagnetic start, then relaxed each glass's atoms and volume at 0 K. So fast a quench leaves more disorder than a real glass has, and the composition may really crystallise or unmix.", "cell": "Number 3 of 4. One cell's values scatter about the glass's.", "atoms_in_the_cell": {"B": 34, "Fe": 56, "Zr": 8}, "structure": {"method": "A learned potential's quench, relaxed in r²SCAN by VASP.", "cubic_cell_side_angstrom": 10.048, "positions_angstrom": {"B": [[7.46, 3.45, 9.05], [4.82, 5.03, 1.35], [8.13, 1.79, 9.61], [6.28, 6.55, 4.86], [6.43, 6.01, 8.0], [5.25, 0.7, 7.99], [7.79, 5.52, 1.26], [3.95, 2.87, 8.25], [4.63, 3.97, 2.79], [0.85, 9.06, 1.23], [9.55, 6.67, 3.47], [1.12, 5.73, 8.0], [5.91, 9.12, 8.06], [1.17, 1.88, 8.48], [9.16, 2.41, 2.37], [1.87, 4.13, 5.7], [6.09, 6.43, 1.41], [9.32, 9.06, 6.52], [2.65, 8.37, 5.8], [2.84, 6.36, 3.72], [0.0, 8.82, 8.2], [4.36, 0.77, 1.63], [8.63, 2.41, 6.21], [2.19, 8.12, 0.25], [5.7, 5.56, 6.46], [1.37, 3.52, 4.21], [1.32, 9.19, 3.05], [1.85, 9.79, 4.68], [3.6, 7.72, 9.25], [7.01, 2.57, 5.56], [7.7, 9.73, 3.62], [4.36, 9.96, 3.17], [7.48, 2.71, 2.38], [9.69, 6.23, 5.17]], "Fe": [[5.01, 2.16, 6.42], [4.19, 6.9, 5.4], [8.42, 1.62, 4.14], [6.92, 0.07, 9.38], [7.98, 8.23, 8.08], [9.75, 9.81, 4.6], [3.77, 4.32, 9.72], [2.8, 1.95, 0.08], [1.05, 3.93, 10.03], [3.82, 0.16, 5.35], [9.42, 3.0, 8.21], [0.26, 0.78, 2.45], [7.86, 7.42, 0.52], [3.1, 1.16, 7.74], [3.87, 4.24, 6.48], [5.6, 4.03, 8.1], [9.86, 5.68, 1.61], [6.3, 5.12, 9.91], [9.94, 7.12, 7.0], [7.44, 6.68, 3.02], [0.91, 7.82, 4.69], [0.21, 7.58, 9.86], [8.25, 7.9, 4.87], [0.77, 3.45, 2.29], [3.97, 8.82, 7.42], [2.07, 6.13, 6.09], [7.49, 4.04, 6.89], [1.98, 3.78, 7.84], [5.73, 7.54, 9.37], [9.1, 9.59, 0.12], [7.96, 0.89, 1.67], [4.15, 6.13, 8.0], [3.97, 7.11, 1.1], [1.49, 9.95, 9.34], [4.92, 6.23, 3.19], [3.24, 8.41, 3.69], [2.09, 6.05, 9.82], [2.74, 4.91, 1.91], [1.54, 7.23, 2.19], [3.31, 4.4, 4.22], [4.28, 9.81, 9.69], [6.04, 7.64, 6.69], [9.29, 0.69, 7.95], [6.5, 4.39, 2.31], [0.09, 1.77, 0.3], [1.05, 5.41, 3.9], [5.8, 8.59, 4.3], [2.85, 9.52, 1.59], [8.49, 3.58, 0.82], [1.95, 7.72, 8.07], [9.19, 8.47, 2.42], [7.85, 6.13, 6.27], [10.04, 4.63, 6.47], [7.04, 1.95, 7.82], [1.33, 9.57, 6.74], [5.82, 4.43, 4.74]], "Zr": [[6.07, 8.99, 1.74], [2.73, 1.76, 3.13], [8.54, 4.21, 4.1], [8.82, 5.54, 8.92], [5.76, 1.77, 3.63], [0.95, 1.89, 5.85], [5.74, 2.35, 0.45], [7.06, 0.11, 6.07]]}}, "density": {"method": "The volume that VASP's r²SCAN gave after the learned potential's quench.", "known_error": "Against 31 measured amorphous metals it was 3% high on average, and its root-mean-square error in a change was 9%.", "g_per_cm3": 6.92}}